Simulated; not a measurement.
{"title": "H₂O breaking the Si–O back bond of (*O)₂SiF₂, on α-cristobalite SiO₂(101) with 4.9 single silanols per nm² (after 1 HF)", "sort": "cleavage of a back bond", "process": "chemical etching, by neutral molecules or atoms in a vacuum, with no ions, light or solvent", "equation": "(*O)₂SiF₂ + H₂O(g) → (*O)SiF₂(OH) + *OH", "notation": "A star marks an atom that is bound to the rest of the solid, a dot a dangling bond, and (g) one molecule or atom in the gas.", "surface": "α-cristobalite SiO₂(101) with 4.9 single silanols per nm². On the reacting Si atom, F took the place of OH. The surface had already been through (*O)₃SiF + HF(g) → (*O)₂SiF₂ + *OH. Each earlier step gave the lowest such product that a search found, whatever its barrier.", "molecules": ["H₂O, water"], "series": [{"series": "A molecule breaks one of a surface atom's bonds (the proton's relay: none; the surface: α-cristobalite SiO₂(101) with 4.9 single silanols per nm²; the site: 1; the bond: to *O (a back bond); the atom's end groups: F₂; the atom's bonds to the solid: 2; the earlier steps: 1 × HF)", "what_changes": "the etchant", "here": "H₂O"}, {"series": "A molecule breaks one of a surface atom's bonds (the etchant: H₂O; the surface: α-cristobalite SiO₂(101) with 4.9 single silanols per nm²; the site: 1; the bond: to *O (a back bond); the atom's end groups: F₂; the atom's bonds to the solid: 2; the earlier steps: 1 × HF)", "what_changes": "the proton's relay", "here": "none"}, {"series": "A molecule breaks one of a surface atom's bonds (the etchant: H₂O; the proton's relay: none; the surface: α-cristobalite SiO₂(101) with 4.9 single silanols per nm²; the site: 1; the bond: to *O (a back bond); the atom's end groups: F₂; the atom's bonds to the solid: 2; the earlier steps: 1 × HF)", "what_changes": "the reacting element", "here": "Si"}, {"series": "A molecule breaks one of a surface atom's bonds (the etchant: H₂O; the proton's relay: none; the atom's end groups: F₂; the atom's bonds to the solid: 2; the earlier steps: 1 × HF; the kind of bond: one to the solid)", "what_changes": "the surface and its site, and where an atom has unlike bonds the one that breaks", "here": "α-cristobalite SiO₂(101) with 4.9 single silanols per nm²; site 1; (*O)₂SiF₂; bond to *O (a back bond)"}, {"series": "A molecule breaks one of a surface atom's bonds (the etchant: H₂O; the proton's relay: none; the surface: α-cristobalite SiO₂(101) with 4.9 single silanols per nm²; the site: 1; the atom's end groups at first: F; the kind of bond: one to the solid; the earlier steps' gas: HF)", "what_changes": "the number of earlier steps on that atom", "here": "1, (*O)₂SiF₂, bond to *O (a back bond)"}], "method": {"slab": "The slab was cut from the bulk crystal, with two sheets of tetrahedra. Its lowest layers are held at the bulk's places, and their cut bonds are capped with H. Its top was annealed with the learned potential PET-MAD-S 1.6, and r²SCAN+rVV10 then chose among several forms. For this record DFT relaxed all but the 40 held atoms of the slab's 113 (Si₃₂H₁₆O₆₃F₂), in a periodic cell of 12.86 by 12.86 Å at 99° (1.63 nm²) that is 22.5 Å high.", "dft": "Plane-wave PAW DFT, with a cutoff of 570 eV (around which the plane waves fade out), the Γ point alone, Gaussian smearing of 0.01 eV and a dipole correction. Each gas is one molecule in a box, at the same cutoff. Structures were converged on r²SCAN+rVV10's own forces, to 0.03 eV/Å unless a doubt says otherwise, by our optimiser, in which a learned potential only chooses the next point. Each energy is then a single point with a search for lower electronic states, magnetic ones included. The values in HSE06-D3(BJ), rev-vdW-DF2, RPBE and ωB97M-V are such single points on r²SCAN+rVV10's structures, and not those methods' own minima or saddles. RPBE has no dispersion term, so can put a state that dispersion binds, as it does a large adsorbed molecule, far too high.", "search": "Paths were searched with the potential PET-MAD (PET-MAD-S 1.6, learned from r²SCAN without spin), with D3(BJ) added. From 2 choices of reacting atoms it relaxed 179 poses with the bonds half made, tried to climb from 26 of them to saddles, and drove the bonds from 16 other starts, and found 35 paths, repeats included. 5 of the lowest paths were then tried in DFT. The record gives one that runs downhill from the gas if there is one, and otherwise the lowest, preferring those without side reactions. Each saddle has a negative curvature in DFT, and was followed down on both sides. A lower path, or another reaction altogether, may exist. Any barrier between the gas and the path's start wasn't searched for in DFT. Beside those counts, a second search from 38 new starts, with another learned potential, offered DFT two further paths. The path that is given came from it. The lowest product was also sought by a second search, from new starts.", "clusters": "A value “on a cluster” is the slab's in ωB97M-V, plus the named method's less ωB97M-V's on H6F2O3Si2, which is cut from each structure around the reacting atoms, with H on its 4 cut bonds. A gas is its own cluster. Those runs are the DFT code's, all-electron and scalar-relativistic, with the functionals in x2c-TZVPPall with added diffuse functions, and with no counterpoise correction. CCSD(T) is on restricted Hartree–Fock orbitals, with a frozen core and frozen natural orbitals, in x2c-TZVPPall, and MP2 adds the step to x2c-QZVPPall with diffuse functions, without extrapolating. Whatever the cluster leaves out, such as most of a molecule's binding by dispersion, stays the hybrid's. As a test of the cut, the change from r²SCAN+rVV10 to ωB97M-V in the barrier differs by 0.04 eV between cluster and slab, or 3% of that value. The lowest product has a cluster of its own, around its reacting atoms and any other changed bonds, which is cut from the surface before the step too. No test of that cut is given.", "zero_point_terms": "They are harmonic, from the vibrations of 9 atoms at and around the reacting bonds, with all the others held.", "warnings": "The optimiser's points go through the program's interface for dynamics, which can warn of a trajectory's energy whenever the search jumps to an unrelated structure. A real change of electronic state at a given structure shows against its single point, and is then listed as a doubt."}, "known_errors": ["Where 17 saddles from the same search were set against experiments, mostly for small molecules on silicon and metals, r²SCAN+rVV10's energy from the gas was off by 0.38 eV on average (70% of their mean size), and too low in 16. Against seven measured activation energies of eliminations from silanes, halodisilanes and germanes in the gas, r²SCAN+rVV10 with zero-point terms was off by 0.18 eV on average (8%), and missed our mark on the changes between like reactions (0.28 eV off, or about 100% of their mean size). On those molecules ωB97M-V (7%) and CCSD(T) (5%) met our marks. The highest step of one atom's removal didn't predict the measured activation energies of eight whole etches of Si and SiO₂, and missed our mark. Three of those, all by halogens or their atoms, had a stage for which no path to a stable product was found, and the other five were off by 0.8 eV on average (about 80%).", "In a random 44 steps with a whole barrier, a harder search from another seed moved that by a mean 0.04 eV (3%), and lowered no highest saddle by over 0.05 eV, but in two it found only a barrier 0.3 or 0.5 eV (5 or 48%) higher. Of eight with a partial or stray path, it lowered one by 1.05 eV (75% of those barriers' mean). Of 11 with no barrier, it gave a saddle in one. ", "Energies are electronic ones, extrapolated to no smearing, with no zero-point, thermal or entropy terms and no spin–orbit coupling. They hold for this slab and coverage, and the slab's size wasn't varied for this case.", "A surface that earlier steps prepared may not be in its lowest form. "], "doubts": ["Some of these results are doubtful; see the notes after them."], "reacting_bonds": {"mechanism_searched": "The reacting Si atom gains OH, and the O atom from which it parts gains H.", "site_and_mechanism": "directly", "bonds_to_form": ["Si81–O114", "O85–H115"], "bonds_to_break": ["O114–H115", "Si81–O85"]}, "outcome": "One saddle was found on the path.", "values": [{"quantity": "barrier", "definition": "The energy of the saddle less that of the adsorbed complex. The path itself starts 0.66 eV above the latter, and no barrier between those two was calculated.", "eV": {"r²SCAN+rVV10": 1.34, "CCSD(T) on a cluster": 1.54, "HSE06-D3(BJ)": 1.44, "rev-vdW-DF2": 1.32, "RPBE": 1.51, "ωB97M-V": 1.43}, "agreement": "The slab's 4 methods with dispersion span 0.12 eV, or 9% of r²SCAN+rVV10's value.", "zero_point_term_to_add_eV": {"r²SCAN+rVV10": -0.11}}, {"quantity": "saddle's energy from the gas", "definition": "The energy of the saddle less that of the reactants apart. It's negative where the saddle lies below the gas's level.", "eV": {"r²SCAN+rVV10": 0.62, "CCSD(T) on a cluster": 0.89, "HSE06-D3(BJ)": 0.74, "rev-vdW-DF2": 0.65, "RPBE": 1.15, "ωB97M-V": 0.77}, "agreement": "The slab's 4 methods with dispersion agree on the sign, and span 0.15 eV, or 24% of r²SCAN+rVV10's value. RPBE, without dispersion, has the same sign as r²SCAN+rVV10.", "zero_point_term_to_add_eV": {"r²SCAN+rVV10": 0.0}}, {"quantity": "reverse barrier", "definition": "The energy of the saddle less that of the path's end.", "eV": {"r²SCAN+rVV10": 0.86, "CCSD(T) on a cluster": 1.0, "HSE06-D3(BJ)": 0.86, "rev-vdW-DF2": 0.79, "RPBE": 0.85, "ωB97M-V": 0.93}, "agreement": "The slab's 4 methods with dispersion span 0.14 eV, or 16% of r²SCAN+rVV10's value.", "zero_point_term_to_add_eV": {"r²SCAN+rVV10": -0.1}}, {"quantity": "adsorption energy", "definition": "The energy of the adsorbed complex less that of the reactants apart. It's negative where the gas binds, before it reacts. Only places near the reacting sites were searched.", "eV": {"CCSD(T) on a cluster": -0.65, "HSE06-D3(BJ)": -0.69, "rev-vdW-DF2": -0.66, "RPBE": -0.36, "ωB97M-V": -0.65}, "zero_point_term_to_add_eV": {"r²SCAN+rVV10": 0.1}}, {"quantity": "reaction energy", "definition": "The energy of the path's end less that of the reactants apart. It's negative where the step releases energy. The product is the minimum in which this path ends, and may not be the lowest.", "eV": {"r²SCAN+rVV10": -0.24, "CCSD(T) on a cluster": -0.11, "HSE06-D3(BJ)": -0.12, "rev-vdW-DF2": -0.14, "RPBE": 0.3, "ωB97M-V": -0.16}, "agreement": "The slab's 4 methods with dispersion agree on the sign, and span 0.12 eV, or 50% of r²SCAN+rVV10's value. RPBE, without dispersion, has the opposite sign to r²SCAN+rVV10.", "zero_point_term_to_add_eV": {"r²SCAN+rVV10": 0.1}}, {"quantity": "reaction energy to the lowest product found", "definition": "The same equation's energy, to the lowest product of a separate search over sites and conformers, which a learned potential proposed and DFT relaxed. No path to that product was calculated. This case's series take this value. Its route or site: directly. In it O78 is bonded to H115 and Si54; Si81 is bonded to F111, F112, O85 and O114; O114 is bonded to H116 and Si81; H115 is bonded to O78.", "eV": {"r²SCAN+rVV10": -0.31, "CCSD(T) on a cluster": -0.22, "HSE06-D3(BJ)": -0.24, "rev-vdW-DF2": -0.26, "RPBE": -0.04, "ωB97M-V": -0.25}, "agreement": "The slab's 4 methods with dispersion agree on the sign, and span 0.07 eV, or 23% of r²SCAN+rVV10's value. RPBE, without dispersion, has the same sign as r²SCAN+rVV10."}], "rate_constants": {"about": "log₁₀ of rates in s⁻¹ over one saddle at one site, by harmonic transition-state theory. Each takes its method's energies, and r²SCAN+rVV10's quantum vibrations of the atoms that the zero-point terms cover, with those under 50 cm⁻¹ raised to that. The spread is that of the methods with dispersion. It isn't the whole error, since tunnelling, other paths, anharmonic motion and the other atoms' entropy are left out. None is given where a barrier is too low for the theory, or from a molecule that the method binds by under 3kT. They haven't been checked against measurements, and aren't rates of growth or etching.", "tables": [{"of": "From the gas over the saddle. It's for a free site and an ideal gas at 1 Torr, and holds while adsorbed molecules mostly desorb again. None is given where they would mostly fill the site.", "rates": [{"celsius": 25, "log10_per_second": {"r²SCAN+rVV10": null, "CCSD(T) on a cluster": -12.9, "HSE06-D3(BJ)": -10.4, "rev-vdW-DF2": -8.9, "RPBE": -17.3, "ωB97M-V": -10.9}}, {"celsius": 250, "log10_per_second": {"r²SCAN+rVV10": -4.1, "CCSD(T) on a cluster": -6.7, "HSE06-D3(BJ)": -5.3, "rev-vdW-DF2": -4.4, "RPBE": -9.2, "ωB97M-V": -5.6}, "spread_in_decades": 2.6}, {"celsius": 600, "log10_per_second": {"r²SCAN+rVV10": -1.7, "CCSD(T) on a cluster": -3.3, "HSE06-D3(BJ)": -2.4, "rev-vdW-DF2": -1.9, "RPBE": -4.8, "ωB97M-V": -2.6}, "spread_in_decades": 1.6}]}, {"of": "From the adsorbed complex over the saddle. The molecule can desorb instead, so this doesn't rank gases by how readily they react.", "rates": [{"celsius": 25, "log10_per_second": {"r²SCAN+rVV10": -8.6, "CCSD(T) on a cluster": -12.1, "HSE06-D3(BJ)": -10.3, "rev-vdW-DF2": -8.3, "RPBE": -11.6, "ωB97M-V": -10.2}, "spread_in_decades": 3.8}, {"celsius": 250, "log10_per_second": {"r²SCAN+rVV10": 0.2, "CCSD(T) on a cluster": -1.7, "HSE06-D3(BJ)": -0.7, "rev-vdW-DF2": 0.4, "RPBE": -1.4, "ωB97M-V": -0.6}, "spread_in_decades": 2.1}, {"celsius": 600, "log10_per_second": {"r²SCAN+rVV10": 5.0, "CCSD(T) on a cluster": 3.8, "HSE06-D3(BJ)": 4.4, "rev-vdW-DF2": 5.1, "RPBE": 4.0, "ωB97M-V": 4.5}, "spread_in_decades": 1.3}]}, {"of": "Backwards from the path's end over the saddle.", "rates": [{"celsius": 25, "log10_per_second": {"r²SCAN+rVV10": -0.5, "CCSD(T) on a cluster": -2.8, "HSE06-D3(BJ)": -0.5, "rev-vdW-DF2": 0.6, "RPBE": -0.3, "ωB97M-V": -1.8}, "spread_in_decades": 3.4}, {"celsius": 250, "log10_per_second": {"r²SCAN+rVV10": 5.0, "CCSD(T) on a cluster": 3.7, "HSE06-D3(BJ)": 5.0, "rev-vdW-DF2": 5.7, "RPBE": 5.1, "ωB97M-V": 4.3}, "spread_in_decades": 2.0}, {"celsius": 600, "log10_per_second": {"r²SCAN+rVV10": 8.0, "CCSD(T) on a cluster": 7.2, "HSE06-D3(BJ)": 8.0, "rev-vdW-DF2": 8.4, "RPBE": 8.0, "ωB97M-V": 7.6}, "spread_in_decades": 1.2}]}]}, "states": {"about": "All of these are r²SCAN+rVV10's, unless a key names another method. An atom's number is its place in the cell, and a bonded neighbour is any atom within about 1.3 times the sum of the covalent radii, which at a saddle can be a mere contact. Energies count from the surface before the step, with any arriving gas far away. An imaginary wavenumber is from DFT's curvature along a direction that the optimiser's model gave, so its size is a lower limit. Stiff vibrations are the harmonic ones above 1300 cm⁻¹, of the atoms around the reacting bonds alone. A slab's gap and edges are those of the whole thin slab at its k-points, surface states and underside included, so they aren't the material's own. Where a molecule has no bound empty level, its LUMO is a state of its box. The dipole is the whole cell's, and is positive where its positive end is on top.", "in_order": [{"state": "the surface before the step", "is": "a minimum", "lengths_Å": {"Si81–O85": 1.6}, "bonded_neighbours_Å": {"Si81": "F112 1.57, F111 1.58, O78 1.60, O85 1.60", "O85": "Si81 1.60, Si61 1.61"}, "bader_charges_e": {"Si81": 3.39, "O85": -1.68}, "gap_eV": {"r²SCAN+rVV10": 6.63, "HSE06-D3(BJ)": 7.74}, "band_edges_from_the_vacuum_eV": {"r²SCAN+rVV10": {"highest_filled": -8.2, "lowest_empty": -1.57}, "HSE06-D3(BJ)": {"highest_filled": -9.13, "lowest_empty": -1.39}}, "dipole_e_Å": -0.15, "angles_deg": {"Si81–O85–Si61": 159}}, {"state": "the arriving gas", "is": "a molecule of H₂O", "lengths_Å": {"O114–H115": 0.96}, "stiff_vibrations_per_cm": [1643, 3811, 3912], "bonded_neighbours_Å": {"O114": "H115 0.96, H116 0.96", "H115": "O114 0.96"}, "bader_charges_e": {"O114": -1.14, "H115": 0.57}, "homo_lumo_gap_eV": {"r²SCAN+rVV10": 7.22, "HSE06-D3(BJ)": 7.97}}, {"state": "the adsorbed complex", "is": "a minimum off the path, the lowest that was found with the gas whole, which may lie at another site", "lengths_Å": {"O114–H115": 0.98, "H115–O100": 1.78, "O114–H110": 1.82}, "stiff_vibrations_per_cm": [1660, 3443, 3858], "bonded_neighbours_Å": {"O100": "H104 0.97, Si76 1.64", "H110": "O107 0.97", "O114": "H116 0.96, H115 0.98", "H115": "O114 0.98"}, "bader_charges_e": {"O100": -1.46, "H110": 0.64, "O114": -1.21, "H115": 0.64, "sum over the atoms from the gas": 0.02}, "gap_eV": {"r²SCAN+rVV10": 6.56, "HSE06-D3(BJ)": 7.64}, "dipole_e_Å": 0.04}, {"state": "the path's start", "is": "a minimum", "energy_eV": -0.06, "lengths_Å": {"Si81–O114": 1.98, "O85–H115": 2.38, "O114–H115": 0.97, "Si81–O85": 1.65}}, {"state": "the saddle", "is": "a saddle", "energy_eV": 0.62, "lengths_Å": {"Si81–O114": 1.74, "O85–H115": 1.24, "O114–H115": 1.19, "Si81–O85": 1.88}, "angles_deg": {"H115–O114–Si81": 83, "O85–Si81–O114": 74, "O114–H115–O85": 127, "Si81–O85–H115": 76}, "imaginary_wavenumber_per_cm": 1050, "stiff_vibrations_per_cm": [1962, 3770], "bonded_neighbours_Å": {"Si81": "F111 1.58, F112 1.66, O78 1.61, O114 1.74, O85 1.88", "O85": "H115 1.24, Si61 1.63, Si81 1.88", "O114": "H116 0.97, H115 1.19, Si81 1.74", "H115": "O114 1.19, O85 1.24"}, "bader_charges_e": {"Si81": 3.38, "O85": -1.58, "O114": -1.36, "H115": 0.66, "sum over the atoms from the gas": -0.06}, "gap_eV": {"r²SCAN+rVV10": 6.57, "HSE06-D3(BJ)": 7.68}, "dipole_e_Å": -0.15}, {"state": "the path's end", "is": "a minimum", "energy_eV": -0.24, "lengths_Å": {"Si81–O114": 1.6, "O85–H115": 0.96, "O114–H115": 2.55, "Si81–O85": 2.85}, "stiff_vibrations_per_cm": [3674, 3835], "bonded_neighbours_Å": {"Si81": "F111 1.57, F112 1.60, O114 1.60, O78 1.61", "O85": "H115 0.96, Si61 1.63", "O114": "H116 0.97, Si81 1.60", "H115": "O85 0.96"}, "bader_charges_e": {"Si81": 3.37, "O85": -1.44, "O114": -1.47, "H115": 0.63, "sum over the atoms from the gas": -0.2}, "gap_eV": {"r²SCAN+rVV10": 6.72, "HSE06-D3(BJ)": 7.77}, "dipole_e_Å": -0.05}]}, "structures": {"about": "Positions in Å of the reacting groups and the atoms that hold them, with the vacuum along +z. The minima and saddles are r²SCAN+rVV10's. The slab is periodic in its plane, so two bonded atoms may be printed a cell apart.", "the path's start": "Si61 7.29 14.11 11.88; O78 3.78 13.48 12.39; Si81 4.83 12.81 13.47; O85 6.24 13.45 12.88; F111 4.57 13.64 14.81; F112 3.85 11.51 13.77; O114 6.09 11.56 14.37; H115 6.85 11.34 13.80; H116 5.65 10.72 14.56", "the saddle": "Si61 7.37 14.12 11.88; O78 3.87 13.45 12.30; Si81 4.64 13.33 13.71; O85 6.33 13.39 12.90; F111 4.91 14.66 14.51; F112 3.30 12.89 14.59; O114 5.51 11.93 14.28; H115 6.34 12.32 13.52; H116 5.13 11.04 14.18", "the path's end": "Si61 7.49 14.03 11.82; O78 3.53 13.23 12.53; Si81 4.00 13.07 14.06; O85 6.50 13.08 12.70; F111 4.92 14.28 14.49; F112 2.76 13.26 15.05; O114 4.69 11.66 14.39; H115 6.84 12.70 13.52; H116 4.74 11.03 13.66"}, "notes_on_the_results": {"doubts": ["The path's start lies 0.66 eV above the adsorbed complex. No path up to it was converged, so a higher saddle may lie there."]}, "run_times": ["r²SCAN+rVV10 relaxation, with the learned potential PET-MAD choosing the steps, 15 runs (111 to 116 atoms): 30 to 109 s each on 16 vCPUs (AMD EPYC, Intel Xeon).", "r²SCAN+rVV10 single point, with a search for lower electronic states, 18 runs (111 to 116 atoms): 39 to 85 s each on 16 vCPUs (AMD EPYC, Intel Xeon).", "search for the lowest product with the learned potential PET-MAD and D3(BJ), 2 runs (113 to 116 atoms): 576 to 720 s each on 16 vCPUs (AMD EPYC).", "r²SCAN+rVV10 relaxation of a molecule in the DFT code, with the learned potential PET-MAD choosing the steps, 2 runs (2 to 3 atoms): 11 to 12 s each on 8 vCPUs (AMD EPYC).", "r²SCAN+rVV10 single point of a molecule in the DFT code, with a search for lower electronic states, 2 runs (2 to 3 atoms): 12 to 17 s each on 8 vCPUs (AMD EPYC).", "relaxations with the learned potential PET-MAD and D3(BJ) (113 atoms): 721 s on 8 vCPUs (AMD EPYC).", "search for the step's paths with the learned potential PET-MAD and D3(BJ) (116 atoms): 5,116 s on 16 vCPUs (AMD EPYC).", "starts for a second search with the learned potential PET-MAD and D3(BJ) (116 atoms): 442 s on 8 vCPUs (AMD EPYC).", "searches for saddles and their ends with a learned potential, and not DFT (116 atoms): 52 s on one shared H100.", "single points on a second search's paths with the learned potential PET-MAD and D3(BJ) (116 atoms): 159 s on 4 vCPUs (AMD EPYC).", "r²SCAN+rVV10 search for saddles and their ends in the DFT code, with the learned potential PET-MAD choosing the steps (116 atoms): 931 s on 16 vCPUs (AMD EPYC).", "first guesses at the step's saddles with the learned potential PET-MAD and D3(BJ) (116 atoms): 345 s on 16 vCPUs (Intel Xeon).", "relaxations with a learned potential, and not DFT (116 atoms): 110 s on one shared H100.", "checks of the proposed structures with the learned potential PET-MAD and D3(BJ) (116 atoms): 42 s on 8 vCPUs (AMD EPYC).", "rev-vdW-DF2 single point, with a search for lower electronic states, 2 runs (113 to 116 atoms): 30 to 33 s each on 16 vCPUs (AMD EPYC).", "RPBE single point, with a search for lower electronic states, 2 runs (113 to 116 atoms): 21 to 29 s each on 16 vCPUs (AMD EPYC).", "HSE06-D3(BJ) single point, with a search for lower electronic states (116 atoms): 245 s on 16 vCPUs (AMD EPYC).", "ωB97M-V single point, with a search for lower electronic states (116 atoms): 705 s on 16 vCPUs (Intel Xeon 6975P-C).", "rev-vdW-DF2 single point of a molecule in the DFT code, with a search for lower electronic states (3 atoms): 13 s on 8 vCPUs (AMD EPYC).", "RPBE single point of a molecule in the DFT code, with a search for lower electronic states (3 atoms): 6 s on 8 vCPUs (AMD EPYC).", "HSE06-D3(BJ) single point of a molecule in the DFT code, with a search for lower electronic states (3 atoms): 12 s on 8 vCPUs (AMD EPYC).", "ωB97M-V single point of a molecule in the DFT code, with a search for lower electronic states (3 atoms): 32 s on 8 vCPUs (AMD EPYC).", "HSE06-D3(BJ) single point, with a search for lower electronic states (113 atoms): 13 s on one H200.", "ωB97M-V single point, with a search for lower electronic states (113 atoms): 27 s on one H200.", "rev-vdW-DF2 single points on 3 structures in the DFT code, with a search for lower electronic states (116 atoms): 156 s on 16 vCPUs (AMD EPYC).", "RPBE single points on 3 structures in the DFT code, with a search for lower electronic states (116 atoms): 131 s on 16 vCPUs (Intel Xeon).", "HSE06-D3(BJ) single points on 3 structures in the DFT code, with a search for lower electronic states (116 atoms): 38 s on one H100.", "ωB97M-V single points on 3 structures in the DFT code, with a search for lower electronic states (116 atoms): 93 s on one H100.", "r²SCAN+rVV10 force constants by finite differences in the DFT code, 4 runs (113 to 116 atoms): 221 to 640 s each on 16 vCPUs (AMD EPYC).", "r²SCAN+rVV10 force constants by finite differences in the DFT code (3 atoms): 34 s on 8 vCPUs (AMD EPYC).", "single points of a molecule or a capped cluster in HSE06-D3(BJ), ωB97M-V, r²SCAN+rVV10, in a triple-zeta basis, in the DFT code, 7 runs (3 to 13 atoms): 4 to 13 s each on 8 vCPUs (AMD EPYC, AMD EPYC 9755).", "CCSD(T) of a molecule or a capped cluster in a triple-zeta basis, with MP2 in a quadruple-zeta one, in the DFT code, 6 runs (10 to 13 atoms): 29 to 52 s each on 16 vCPUs (AMD EPYC, AMD EPYC 9755, Intel Xeon, Intel Xeon 6975P-C).", "CCSD(T) of a molecule or a capped cluster in a triple-zeta basis, with MP2 in a quadruple-zeta one, in the DFT code (3 atoms): 4 s on 8 vCPUs (AMD EPYC)."]}